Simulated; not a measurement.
{"formula": "Pb6PoS5", "space_group": "C2/m", "property": "Bader charges", "method": {"name": "r²SCAN+rVV10, with Bader's analysis of the density", "program": "our DFT code", "known_error": "In our tests on over 100 crystals, our DFT code's and VASP's mean charges of an element differed by 0.01 e in the median, and by about 0.3 e at most, in perchlorates, where our DFT code's match a calculation with all the electrons."}, "notes": ["A Bader charge is not an oxidation state: in a salt it's usually smaller, and in an alloy it also counts how the atoms share the space.", "Our own script averages the atoms' charges, and gives any maximum of the density on a bond between two like atoms of a non-metal or metalloid to those atoms.", "The values leave out spin–orbit coupling.", "The remaining notes are on the crystal's structure and ground state.", "Nearly all the compounds of Po from which the hull is built are copies of like elements' compounds, so a missing competing phase is likelier than usual.", "Without spin–orbit coupling, the gap in r²SCAN+rVV10 of a compound of Pb, Bi or Po can be far wider than the real one, as it is in PbTe and Bi₂Te₃.", "With spin–orbit coupling a gap in r²SCAN+rVV10 is usually too narrow, so it needn't be nearer the real one than the gap without."], "values": {"mean_charges_e": {"Pb": 0.98, "Po": -0.64, "S": -1.05}, "mean_basin_volumes_Å3": {"Pb": 25.3, "Po": 39.4, "S": 28.7}}, "structure": {"cell": {"a": 7.407, "b": 12.927, "c": 7.425, "beta": 109.87}, "sites": [["Pb", "4i", 0.2627, 0, 0.7336], ["Pb", "8j", 0.2353, 0.3227, 0.7435], ["Po", "2a", 0, 0, 0], ["S", "2d", 0, 0.5, 0.5], ["S", "4g", 0, 0.3284, 0], ["S", "4h", 0, 0.1573, 0.5]], "relaxed_in": "r²SCAN+rVV10", "starting_structure": "a guess, made by putting other elements into another crystal's structure, with its cell estimated from like compounds, by learned potentials and a fit to DFT's volumes"}, "ground_state": {"method": "r²SCAN+rVV10", "program": "our DFT code", "energy_above_hull_meV_per_atom": 39, "magnetic_order": "none"}, "run_times": {"this_property": ["Our DFT code, r²SCAN+rVV10 single point with Bader charges (12 atoms, 5×5×5 k-mesh): 15 s on 16 vCPUs (Intel Xeon)."]}}